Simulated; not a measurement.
{"formula": "La8Al3Ge9", "space_group": "C2/m", "property": "electric field gradients and quadrupole couplings", "method": {"name": "r²SCAN", "program": "dft", "known_error": "In our tests on 74 crystals, none a known magnet or with a U, 83 quadrupole couplings lay typically 10% from the measured ones, but small ones can be far off, and in four salts with nearly degenerate d orbitals Fe's Mössbauer splittings were mostly 1.6 to 3 times too large."}, "notes": ["The gradients are for atoms at rest. Vzz is the tensor's principal value of largest size. A coupling is the size of eQVzz/h, for the isotope's tabulated quadrupole moment Q (Stone, IAEA, INDC(NDS)-0833, 2021). A site's number counts its element's sites in the structure's order.", "The gradients are those of the magnetic state, whose order, uneven filling of the orbitals or slight distortion can give a site a gradient or an asymmetry that the structure's symmetry forbids. Where it makes a site's atoms differ, the largest is given. An NQR line leaves out the hyperfine field of that order, which would split it."], "caution": "Some of these results are doubtful; see the notes after them.", "structure": {"cell": {"a": 11.195, "b": 4.298, "c": 20.75, "beta": 97.11}, "sites": [["La", "4i", 0.04, 0, 0.1761], ["La", "4i", 0.1947, 0, 0.5702], ["La", "4i", 0.2775, 0, 0.9275], ["La", "4i", 0.4839, 0, 0.3212], ["Al", "2a", 0, 0, 0], ["Al", "4i", 0.2419, 0, 0.7524], ["Ge", "2d", 0, 0.5, 0.5], ["Ge", "4i", 0.0901, 0, 0.4231], ["Ge", "4i", 0.1982, 0, 0.3172], ["Ge", "4i", 0.3288, 0, 0.18], ["Ge", "4i", 0.4347, 0, 0.0682]], "relaxed_in": "r²SCAN", "starting_structure": "a guess, made by putting other elements into another crystal's structure, and relaxing or resizing it with learned potentials"}, "values": {"sites": {"La1": {"Vzz_1e21_V_per_m2": 5.28, "asymmetry": 0.04, "isotope": "139La", "quadrupole_coupling_size_MHz": 26.3, "highest_NQR_line_MHz": 5.64}, "La2": {"Vzz_1e21_V_per_m2": 4.5, "asymmetry": 0.61, "isotope": "139La", "quadrupole_coupling_size_MHz": 22.4, "highest_NQR_line_MHz": 4.62}, "La3": {"Vzz_1e21_V_per_m2": 4.43, "asymmetry": 0.36, "isotope": "139La", "quadrupole_coupling_size_MHz": 22.0, "highest_NQR_line_MHz": 4.66}, "La4": {"Vzz_1e21_V_per_m2": 6.12, "asymmetry": 0.47, "isotope": "139La", "quadrupole_coupling_size_MHz": 30.5, "highest_NQR_line_MHz": 6.39}, "Al1": {"Vzz_1e21_V_per_m2": -2.39, "asymmetry": 0.17, "Vzz_axis": "at 90° to its shortest bond (to Ge)", "isotope": "27Al", "quadrupole_coupling_size_MHz": 8.49, "highest_NQR_line_MHz": 2.53}, "Al2": {"Vzz_1e21_V_per_m2": -2.32, "asymmetry": 0.17, "Vzz_axis": "at 90° to its shortest bond (to Ge)", "isotope": "27Al", "quadrupole_coupling_size_MHz": 8.24, "highest_NQR_line_MHz": 2.46}, "Ge1": {"Vzz_1e21_V_per_m2": -20.7, "asymmetry": 0.51, "isotope": "73Ge", "quadrupole_coupling_size_MHz": 98.0, "highest_NQR_line_MHz": 16.0}, "Ge2": {"Vzz_1e21_V_per_m2": 13.2, "asymmetry": 0.98, "isotope": "73Ge", "quadrupole_coupling_size_MHz": 62.4, "highest_NQR_line_MHz": 9.54}, "Ge3": {"Vzz_1e21_V_per_m2": -11.5, "asymmetry": 0.9, "isotope": "73Ge", "quadrupole_coupling_size_MHz": 54.7, "highest_NQR_line_MHz": 8.49}, "Ge4": {"Vzz_1e21_V_per_m2": 12.8, "asymmetry": 0.95, "isotope": "73Ge", "quadrupole_coupling_size_MHz": 60.7, "highest_NQR_line_MHz": 9.35}, "Ge5": {"Vzz_1e21_V_per_m2": 12.5, "asymmetry": 0.95, "isotope": "73Ge", "quadrupole_coupling_size_MHz": 59.2, "highest_NQR_line_MHz": 9.11}}}, "ground_state": {"method": "r²SCAN", "program": "dft", "energy_above_hull_meV_per_atom": 72, "magnetic_order": "ferromagnetic"}, "notes_on_the_results": {"notes": ["By Löwdin's projections, Al1's p orbital along the axis of Vzz holds 0.91 electrons, and the two across it 0.63 each on average; Al2's p orbital along the axis of Vzz holds 0.90 electrons, and the two across it 0.63 each on average. These counts move charge from anions to cations, so they compare only between sites with like neighbours, and to about 0.03 electron. In our tests such counts followed large changes of a gradient, but not always those of about 10%.", "At La1, La2, La3, La4, Ge1, Ge2, Ge3, Ge4 and Ge5, a coarser mesh of k-points may change the gradient by up to a quarter, or by 0.04 × 10²¹ V/m² where it is small.", "Where the asymmetry is near 1, Vzz's sign and axis say little.", "The remaining notes are on the crystal's structure and ground state.", "DFT often gives a metal weak moments that the real one lacks, so this one's may not be real."]}, "run_times": {"this_property": ["r²SCAN single point with electric field gradients, 2 runs (20 atoms, spin-polarised): 2.4 min (192 k-points) and 3.6 min (375 k-points) on 16 vCPUs (Intel Xeon).", "r²SCAN single point (20 atoms, 192 k-points, spin-polarised): 4.1 min on 16 vCPUs (Intel Xeon).", "Together these used 2.7 vCPU-hours."]}}